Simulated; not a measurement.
{"formula": "Ag6RuF12", "space_group": "R-3", "property": "Bader charges", "method": {"name": "r²SCAN, with Bader's analysis of the density", "program": "our DFT code", "known_error": "In our tests on over 100 crystals, our DFT code's and VASP's mean charges of an element differed by 0.01 e in the median, and by about 0.3 e at most, in perchlorates, where our DFT code's match a calculation with all the electrons."}, "notes": ["Sites are numbered by element in the order of the structure's list, and are given only where an element's atoms differ by 0.05 e or more.", "A Bader charge is not an oxidation state: in a salt it's usually smaller, and in an alloy it also counts how the atoms share the space.", "Our own script averages the atoms' charges, and gives any maximum of the density on a bond between two like atoms of a non-metal or metalloid to those atoms.", "The remaining notes are on the crystal's structure and ground state.", "r²SCAN can choose the wrong magnetic order, or give one to a crystal that really has none."], "caution": "The crystal's structure or ground state is in some doubt; see the notes after the results.", "values": {"mean_charges_e": {"Ag": 0.95, "Ru": 2.3, "F": -0.66}, "charges_of_unlike_sites_e": {"F1": -0.7, "F2": -0.63}, "mean_basin_volumes_Å3": {"Ag": 18.7, "Ru": 10.2, "F": 13.7}}, "structure": {"cell": {"a": 10.084, "c": 9.777}, "sites": [["Ag", "18f", 0.0348, 0.2475, 0.6466], ["Ru", "3a", 0, 0, 0], ["F", "18f", 0.0159, 0.2261, 0.3943], ["F", "18f", 0.0526, 0.1772, 0.8924]], "relaxed_in": "r²SCAN", "starting_structure": "a calculated one from the Alexandria database"}, "ground_state": {"method": "r²SCAN", "program": "our DFT code", "energy_above_hull_meV_per_atom": 12, "magnetic_order": "antiferromagnetic"}, "notes_on_the_results": {"notes": ["The remaining notes are on the crystal's structure and ground state.", "Without a U, the gap in r²SCAN of a compound with moments on an open d shell can be several times too narrow.", "The ground state leaves out spin–orbit coupling, which is strong on Ru, and can change or remove the moments, and with them the order and any gap."]}, "run_times": {"this_property": ["Our DFT code, r²SCAN single point with Bader charges (38 atoms, 162 k-points, spin-polarised): 2.3 min on 16 vCPUs (AMD EPYC)."]}}